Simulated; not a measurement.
{"formula": "BaIn3", "space_group": "P6_3/mmc", "property": "Bader charges", "method": {"name": "r²SCAN, with Bader's analysis of the density", "program": "our DFT code", "known_error": "In our tests on over 100 crystals, our DFT code's and VASP's mean charges of an element differed by 0.01 e in the median, and by about 0.3 e at most, in perchlorates, where our DFT code's match a calculation with all the electrons."}, "notes": ["A Bader charge is not an oxidation state: in a salt it's usually smaller, and in an alloy it also counts how the atoms share the space.", "Our own script averages the atoms' charges, and gives any maximum of the density on a bond between two like atoms of a non-metal or metalloid to those atoms.", "Electrons between the atoms, as in an electride, count as an atom's unless the density has a maximum there."], "values": {"mean_charges_e": {"Ba": 1.21, "In": -0.4}, "mean_basin_volumes_Å3": {"Ba": 30.2, "In": 33.0}}, "structure": {"cell": {"a": 7.736, "c": 4.988}, "sites": [["Ba", "2c", "1/3", "2/3", 0.25], ["In", "6h", 0.8605, 0.721, 0.25]], "relaxed_in": "r²SCAN", "starting_structure": "a calculated one from the Alexandria database"}, "ground_state": {"method": "r²SCAN", "program": "our DFT code", "energy_above_hull_meV_per_atom": 78, "magnetic_order": "none"}, "run_times": {"this_property": ["Our DFT code, r²SCAN single point with Bader charges (8 atoms, 490 k-points): 30 s on 4 vCPUs (AMD EPYC)."]}}